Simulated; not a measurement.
{"formula": "Cu3Sn", "space_group": "P6_3/mmc", "property": "Bader charges", "method": {"name": "r²SCAN, with Bader's analysis of the density", "program": "our DFT code", "known_error": "In our tests on over 100 crystals, our DFT code's and VASP's mean charges of an element differed by 0.01 e in the median, and by about 0.3 e at most, in perchlorates, where our DFT code's match a calculation with all the electrons."}, "notes": ["A Bader charge is not an oxidation state: in a salt it's usually smaller, and in an alloy it also counts how the atoms share the space.", "Our own script averages the atoms' charges, and gives any maximum of the density on a bond between two like atoms of a non-metal or metalloid to those atoms.", "Electrons between the atoms, as in an electride, count as an atom's unless the density has a maximum there.", "The values leave out spin–orbit coupling.", "The remaining notes are on the crystal's structure and ground state.", "r²SCAN puts grey tin, the reference for Sn, about 0.1 eV per atom too far below white tin, the metal (against the real difference in Mehl et al., arXiv:2010.07168). So a metal's formation energy can be about 0.1 eV too high for each Sn atom, as our fit to measured intermetallics also finds, with a wide scatter. That changes its energy above the hull only where elemental Sn is a competing phase."], "structure": {"cell": {"a": 5.518, "c": 4.264}, "sites": [["Cu", "6h", 0.8449, 0.6898, 0.25], ["Sn", "2c", "1/3", "2/3", 0.25]], "relaxed_in": "r²SCAN", "starting_structure": "a calculated one from the Materials Project"}, "values": {"mean_charges_e": {"Cu": -0.07, "Sn": 0.21}, "mean_basin_volumes_Å3": {"Cu": 12.6, "Sn": 18.4}}, "ground_state": {"method": "r²SCAN", "program": "our DFT code", "energy_above_hull_meV_per_atom": 26, "magnetic_order": "none"}, "run_times": {"this_property": ["Our DFT code, r²SCAN single point with Bader charges (8 atoms, 972 k-points): 36 s on 4 vCPUs (Intel Xeon)."]}}